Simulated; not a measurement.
{"material": "LuAlSi", "structure_type": "space group Cmcm", "space_group": "Cmcm (63)", "method": "Plane-wave PAW DFT, on a perfect, fully ordered crystal. r²SCAN, PBEsol and RPBE each relaxed it at 0 K within its space group, and searched its primitive cell for a lower electronic or magnetic state. Each keeps its own lattice. The main method is r²SCAN, whose lattice and moments any further method takes, with no such search. Spin–orbit coupling is left out unless it's named. Each film or square line is a flawless single crystal at 295 K, with the bulk's bands, and with walls that are assumed to scatter every electron diffusely. Grain boundaries, liners, surface states and confinement are left out, so the narrowest widths only show that model's limit. It's solved in the relaxation-time approximation, in which each state takes the transport time of the nearest patch of the Fermi surface in the bulk's full Boltzmann solution for scattering by phonons. A mean is over 192 evenly spread orientations, as for long grains in series.", "lab_check": "This model passed its lab check on elemental metals' films. With diffuse faces the main method differed from 16 measured rises in resistivity of thin single-crystal films, of 6 elemental metals and nearly all from one laboratory, by 39% on average (12 too low), where our limit for passing is 50%, and gave about half of the one magnet's. It differed from 12 less certain values by a factor of 1.5 on average. An earlier study of this model missed a stricter limit on more films. Lines are unchecked. No compound has a firm check.", "conventional_cell_by_method": {"r²SCAN": {"a_A": 3.9441, "b_A": 9.9928, "c_A": 5.5839}, "PBEsol": {"a_A": 3.942, "b_A": 9.881, "c_A": 5.5557}, "RPBE": {"a_A": 3.9989, "b_A": 10.1195, "c_A": 5.6556}}, "primitive_cell_in_r²SCAN": {"vectors_A": [[1.972, -4.9964, 0.0], [1.972, 4.9964, 0.0], [0.0, 0.0, 5.5839]], "fractional_sites": [["Lu", 0.6949, 0.3051, 0.25], ["Lu", 0.3051, 0.6949, 0.75], ["Al", 0.0, 0.0, 0.0], ["Al", 0.0, 0.0, 0.5], ["Si", 0.3981, 0.6019, 0.25], ["Si", 0.6019, 0.3981, 0.75]]}, "largest_difference_from_a_fuller_solution_on_the_Cartesian_axes_at_5_to_20_nm_percent": {"r²SCAN": 1.5, "PBEsol": 1.4, "RPBE": 1.3, "r²SCAN with spin–orbit coupling": 1.3}, "widths_nm": [2, 3, 4, 5, 7, 10, 15, 20, 30, 50], "mean_resistivity_uohm_cm": {"r²SCAN": {"bulk": 16.6, "film": [63.9, 49.9, 42.4, 37.7, 32.0, 27.6, 23.9, 22.0, 20.1, 18.6], "line": [125.0, 89.5, 71.5, 60.6, 48.1, 38.5, 31.0, 27.3, 23.5, 20.6]}, "PBEsol": {"bulk": 17.4, "film": [63.6, 49.8, 42.5, 37.9, 32.4, 28.0, 24.4, 22.6, 20.8, 19.3], "line": [122.0, 87.9, 70.5, 59.9, 47.8, 38.5, 31.3, 27.7, 24.0, 21.2]}, "RPBE": {"bulk": 18.5, "film": [66.9, 52.5, 44.8, 39.9, 34.1, 29.6, 25.8, 23.9, 22.0, 20.5], "line": [128.0, 92.1, 73.9, 62.9, 50.2, 40.6, 33.0, 29.2, 25.4, 22.5]}, "r²SCAN with spin–orbit coupling": {"bulk": 16.9, "film": [64.7, 50.5, 42.9, 38.2, 32.5, 27.9, 24.2, 22.3, 20.4, 18.9], "line": [126.0, 90.4, 72.3, 61.3, 48.6, 39.0, 31.4, 27.6, 23.9, 20.9]}}, "least_and_most_of_the_orientations_tried_in_r²SCAN_uohm_cm": {"film": {"5 nm": [17.7, 68.4], "10 nm": [14.2, 47.9], "20 nm": [12.2, 36.6]}, "line": {"5 nm": [30.3, 99.0], "10 nm": [20.5, 61.8], "20 nm": [15.4, 43.1]}}, "by_top_face_in_r²SCAN_uohm_cm": {"(001), with the current along [100]": {"film": {"5 nm": 20.3, "10 nm": 15.7, "20 nm": 13.1}, "line": {"5 nm": 30.4, "10 nm": 20.5, "20 nm": 15.4}}, "(001), with the current at right angles to [100]": {"film": {"5 nm": 49.1, "10 nm": 37.9, "20 nm": 31.9}, "line": {"5 nm": 98.6, "10 nm": 61.5, "20 nm": 42.8}}, "(100), with the current along [001]": {"film": {"5 nm": 41.7, "10 nm": 28.2, "20 nm": 20.7}, "line": {"5 nm": 55.9, "10 nm": 34.2, "20 nm": 23.3}}, "(100), with the current at right angles to [001]": {"film": {"5 nm": 68.4, "10 nm": 47.9, "20 nm": 36.6}, "line": {"5 nm": 98.5, "10 nm": 61.4, "20 nm": 42.8}}, "(010), with the current along [100]": {"film": {"5 nm": 17.7, "10 nm": 14.2, "20 nm": 12.2}, "line": {"5 nm": 30.3, "10 nm": 20.5, "20 nm": 15.4}}, "(010), with the current at right angles to [100]": {"film": {"5 nm": 21.0, "10 nm": 17.6, "20 nm": 15.6}, "line": {"5 nm": 55.9, "10 nm": 34.2, "20 nm": 23.3}}, "(110), with the current along [1-10]": {"film": {"5 nm": 60.3, "10 nm": 42.4, "20 nm": 32.8}, "line": {"5 nm": 85.4, "10 nm": 54.1, "20 nm": 38.4}}, "(110), with the current at right angles to [1-10]": {"film": {"5 nm": 41.0, "10 nm": 27.6, "20 nm": 20.4}, "line": {"5 nm": 56.8, "10 nm": 34.8, "20 nm": 23.7}}, "(101), with the current along [10-1]": {"film": {"5 nm": 26.2, "10 nm": 20.1, "20 nm": 16.5}, "line": {"5 nm": 32.9, "10 nm": 23.6, "20 nm": 18.3}}, "(101), with the current at right angles to [10-1]": {"film": {"5 nm": 65.7, "10 nm": 46.1, "20 nm": 35.6}, "line": {"5 nm": 99.0, "10 nm": 61.8, "20 nm": 43.1}}, "(011), with the current along [100]": {"film": {"5 nm": 20.9, "10 nm": 16.0, "20 nm": 13.2}, "line": {"5 nm": 30.5, "10 nm": 20.7, "20 nm": 15.5}}, "(011), with the current at right angles to [100]": {"film": {"5 nm": 50.5, "10 nm": 37.6, "20 nm": 30.4}, "line": {"5 nm": 93.1, "10 nm": 57.7, "20 nm": 39.8}}, "(111), with the current along [1-10]": {"film": {"5 nm": 56.7, "10 nm": 40.6, "20 nm": 32.0}, "line": {"5 nm": 85.5, "10 nm": 54.1, "20 nm": 38.4}}, "(111), with the current at right angles to [1-10]": {"film": {"5 nm": 28.3, "10 nm": 21.6, "20 nm": 17.6}, "line": {"5 nm": 45.3, "10 nm": 29.1, "20 nm": 20.9}}}, "mean_resistivity_of_a_10_nm_line": {"range_across_methods_as_percent_of_their_mean": 5.2, "over_copper's_in_the_same_functional": {"r²SCAN": 4.74, "PBEsol": 4.8, "RPBE": 4.67, "r²SCAN with spin–orbit coupling": 4.8}}, "mean_resistivity_of_a_5_nm_line": {"range_across_methods_as_percent_of_their_mean": 4.9, "over_copper's_in_the_same_functional": {"r²SCAN": 4.18, "PBEsol": 4.17, "RPBE": 4.08, "r²SCAN with spin–orbit coupling": 4.22}}, "run_times": ["r²SCAN relaxation of the crystal, with a search for lower electronic states, in the DFT code (6 atoms): 143 s on 32 vCPUs (AMD EPYC 9755).", "PBEsol relaxation of the crystal, with a search for lower electronic states, in the DFT code (6 atoms): 166 s on 32 vCPUs (Intel Xeon).", "RPBE relaxation of the crystal, with a search for lower electronic states, in the DFT code (6 atoms): 72 s on 32 vCPUs (AMD EPYC).", "r²SCAN phonons and phonon-limited resistivity, in the DFT code (6 atoms): 2,426 s on 32 vCPUs (AMD EPYC 9755).", "PBEsol phonons and phonon-limited resistivity, in the DFT code (6 atoms): 567 s on 32 vCPUs (AMD EPYC).", "RPBE phonons and phonon-limited resistivity, in the DFT code (6 atoms): 1,134 s on 32 vCPUs (AMD EPYC).", "r²SCAN with spin–orbit coupling phonons and phonon-limited resistivity, in the DFT code (6 atoms): 11,226 s on 32 vCPUs (AMD EPYC)."]}